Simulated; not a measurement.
{"formula": "Ca3AgIn3", "space_group": "C2/m", "property": "orbital make-up of the electronic states", "method": {"name": "r²SCAN, with Löwdin's projections of the states", "program": "our DFT code", "known_error": "In our tests on 61 crystals, our DFT code and VASP agreed within 0.05 eV on a centre and 1 point on a share nine times in ten, but another choice of orbitals often changes a share by 10 to 60% of itself, and typically moves a centre by 0.1 eV, or by 0.3 for an early metal's d and 0.7 for a metal's p."}, "notes": ["Our DFT code projects the states on free atoms' orbitals, made orthogonal by Löwdin's method, and our own script averages over energy, so counts and shares are approximate.", "A shell's centre is the mean energy of the middle 80% of its filled states, over all its element's atoms, and its marks are the means around their 10% and 90% points. Its count includes its share of the bonds, so a formally empty shell has one too.", "Energies are from the Fermi level, and states are counted down to −12 eV, or −17 for In 5s and In 5p. A shell may have gaps between its marks, so its centre is a mean and needn't be a level. Weight in a distant band can pull a mark far out, and the centre too.", "Densities of states are of both spins, and are converged to about 5%, except beside narrow peaks and in dips. Those at the Fermi level are averaged over about 0.1 eV, so beside a steep edge they take in its tail.", "The rest of the states lies in shells that aren't named, such as most elements' outer s, or in no orbital, as between the atoms. Most metals' empty p shells aren't projected on, so their neighbours' counts and shares take in part of that weight.", "The empty d shell of Ca is projected on for the shares, and not for the counts.", "The d shell of Ca is wide enough to take in part of the neighbours' states, so its weight at the Fermi level can be too high.", "These states are calculated without spin–orbit coupling, which would split In 5p."], "structure": {"cell": {"a": 11.814, "b": 4.202, "c": 16.565, "beta": 106.85}, "sites": [["Ca", "4i", 0.0146, 0, 0.3788], ["Ca", "4i", 0.117, 0, 0.9236], ["Ca", "4i", 0.2383, 0, 0.2329], ["Ag", "4i", 0.2824, 0, 0.625], ["In", "4i", 0.3512, 0, 0.4645], ["In", "4i", 0.3934, 0, 0.9234], ["In", "4i", 0.484, 0, 0.7725]], "relaxed_in": "r²SCAN", "starting_structure": "a calculated one from the Alexandria database"}, "values": {"filled_shells": {"Ag 4d": {"electrons_per_atom": 9.8, "centre_eV": -5.16, "lower_mark_eV": -5.7, "upper_mark_eV": -4.6}, "In 5s": {"electrons_per_atom": 1.5, "centre_eV": -5.35, "lower_mark_eV": -7.2, "upper_mark_eV": -2.0}, "In 5p": {"electrons_per_atom": 2.8, "centre_eV": -1.72, "lower_mark_eV": -5.0, "upper_mark_eV": -0.3}}, "states_at_the_fermi_level_per_eV_per_atom": 0.47, "mean_states_per_eV_per_atom_in_ranges_from_the_fermi_level": {"−1.5 to 0 eV": 0.57, "−0.3 to 0 eV": 0.52, "0 to 0.3 eV": 0.5, "0 to 1.5 eV": 0.58}, "shares_at_the_fermi_level_percent": {"In 5p": 55, "Ca 3d": 32, "In 5s": 4, "Ag 4d": 2, "the rest": 7}, "states_at_the_fermi_level_per_eV_per_atom_of_its_element": {"Ca 3d": 0.35, "Ag 4d": 0.051, "In 5s": 0.04, "In 5p": 0.61}}, "ground_state": {"method": "r²SCAN", "program": "our DFT code", "energy_above_hull_meV_per_atom": 43, "magnetic_order": "none"}, "notes_on_the_results": {"notes": ["Within 1.5 eV of the Fermi level the density of states, per eV and atom and averaged over about 0.1 eV, is highest (0.78) at +1.30 eV. Within 1.5 eV of the Fermi level it is lowest (0.36) at +0.50 eV."]}, "run_times": {"this_property": ["Our DFT code, r²SCAN single point with density of states, 2 runs (14 atoms, 9×9×9 k-mesh, 17×17×17 k-mesh for the density of states): 4.0 to 6.3 min each on 16 vCPUs.", "Of these, the runs added for the analysis of the shells (methods run: r²SCAN) used 65 vCPU-minutes.", "Of these, the runs added for the analysis of the Fermi level (methods run: r²SCAN) used 1.7 vCPU-hours.", "A calculation may also rest on runs that weren't added for it."]}}